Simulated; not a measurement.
{"formula": "PdInF6", "space_group": "P-1", "property": "band gap and magnetic moments under pressure", "method": {"name": "r²SCAN, from cells of slightly less and more volume with the shape and atoms relaxed, at 0 K", "program": "dft", "known_error": "In our tests of r²SCAN on nine mostly stiff crystals without moments, the gap's dE/d ln V was on average 1.0 eV from the measured one and its dE/dP 7 meV per GPa, though a soft crystal's error per GPa can be many times that, and those tests say nothing of a magnet's slopes."}, "notes": ["The remaining notes are on the crystal's structure and ground state.", "r²SCAN can choose the wrong magnetic order, or give one to a crystal that really has none."], "caution": "Some of these results are doubtful; see the notes after them.", "values": {"gap_slope_with_pressure_meV_per_GPa": 21.0, "gap_slope_with_log_volume_eV": -0.64, "least_direct_gap_slope_with_log_volume_eV": -0.64, "log_moment_slope_with_log_volume": -0.11, "hydrostatic_bulk_modulus_GPa": 30.4}, "structure": {"cell": {"a": 5.029, "b": 5.09, "c": 5.563, "alpha": 89.71, "beta": 63.46, "gamma": 61.86}, "sites": [["Pd", "1a", 0, 0, 0], ["In", "1g", 0, 0.5, 0.5], ["F", "2i", 0.1456, 0.0948, 0.2445], ["F", "2i", 0.1605, 0.236, 0.7566], ["F", "2i", 0.4917, 0.4103, 0.2561]], "relaxed_in": "r²SCAN", "starting_structure": "a calculated one from the Alexandria database"}, "ground_state": {"method": "r²SCAN", "program": "dft", "energy_above_hull_meV_per_atom": 50, "band_gap_eV": 0.91, "magnetic_order": "antiferromagnetic"}, "notes_on_the_results": {"notes": ["With 2% less and more volume (steps of 0.02 in ln V), and the shape and atoms relaxed, in the same magnetic order, the pressure changes by +0.68 and −0.54 GPa, which is a bulk modulus of 30.4 GPa. Each 1% of volume changes a by 0.61%, b by 0.44% and c by 0.15%, and the angles too.", "The r²SCAN gap changes by +12 meV when squeezed and by −14 meV when stretched, so dE/d ln V is −0.64 eV and dE/dP is 21.0 meV per GPa.", "The gap stays direct, so the least direct gap has nearly the same slope.", "The integral of the spin density's size, which is 0.13 μB per atom, changes by +0.21% when squeezed and by −0.24% when stretched, so d ln m/d ln V is −0.11.", "A slope of under 1 eV in the volume is within the method's error, so even its sign is unsure.", "The remaining notes are on the crystal's structure and ground state.", "Without a U, the gap in r²SCAN of a compound with moments on an open d shell can be several times too narrow."]}, "run_times": {"this_property": ["r²SCAN relaxation in a fixed cell, 11 runs (16 atoms, 192 k-points, spin-polarised): from 14 s (2 steps) to 58 s (6 steps) on 16 vCPUs (AMD EPYC), summing to 6.8 min.", "r²SCAN single point with band energies, 3 runs (16 atoms, 192 k-points, spin-polarised): from 19 s (bands at 94 k-points) to 22 s (bands at 72 k-points) on 16 vCPUs (AMD EPYC), summing to 62 s.", "Together these used 2.1 vCPU-hours."]}}